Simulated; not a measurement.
{"formula": "CoAlCr4S8", "space_group": "F-43m", "property": "dielectric response", "method": {"name": "r²SCAN finite displacements for the vibrations and the Born charges, by forces and Berry phases, and HSE06 perturbation theory for the electronic permittivity, at 0 K, in its magnetic order and averaged over that order's domains", "program": "dft", "known_error": "In our tests of this method on magnetic insulators in which HSE06 gave a value, most of them with a U, the electronic permittivity was typically 5% from the measured one (12 crystals, whose mean errors reached 10%), and the static one typically 7% (15, many measured at room temperature, whose mean errors reached 21%)."}, "notes": ["Perturbation theory here doesn't take r²SCAN with spin, so the electronic permittivity is HSE06's, on the same structure.", "The indices and the reflectance, at normal incidence, hold well below the gap and above the vibrations, and the polarisability is by Clausius and Mossotti's relation.", "Tensors have x along a and y in the plane of a and b, and a Born tensor is that of the atom at its site's listed position, with a row for each direction of the field. An element's sites are numbered in the structure's order.", "The listed frequencies are harmonic, at Γ and transverse, with each degenerate set given once. Stability away from Γ wasn't calculated.", "The static permittivity is for a cell that keeps its shape, so it leaves out any part from a piezoelectric strain.", "The remaining notes are on the crystal's structure and ground state.", "r²SCAN's large moments can open a gap in a chalcogenide or pnictide of Fe, Co or Ni that is really a metal, as FeSe is, though a real gap may also be over twice as wide.", "r²SCAN can choose the wrong magnetic order, or give one to a crystal that really has none."], "caution": "Some of these results are doubtful; see the notes after them.", "values": {"static_permittivity": 12.1, "electronic_permittivity": 9.41, "ionic_permittivity": 2.72, "refractive_index": 3.07, "principal_refractive_indices": [3.068, 3.068, 3.068], "birefringence": 0.0, "reflectance_below_the_gap": 0.258, "electronic_polarisability_Å3_per_formula_unit": 43.2, "static_permittivity_tensor": [[12.1, 0, 0], [0, 12.1, 0], [0, 0, 12.1]], "electronic_permittivity_tensor": [[9.41, 0, 0], [0, 9.41, 0], [0, 0, 9.41]], "born_charges_e": [{"site": "Co", "mean": -0.5}, {"site": "Al", "mean": 3.3}, {"site": "Cr", "mean": 2.38, "tensor": [[2.38, 0.38, 0.38], [0.38, 2.38, 0.38], [0.38, 0.38, 2.38]]}, {"site": "S1", "mean": -2.14, "tensor": [[-2.14, -0.28, -0.28], [-0.28, -2.14, -0.28], [-0.28, -0.28, -2.14]]}, {"site": "S2", "mean": -0.94, "tensor": [[-0.94, 0.57, 0.57], [0.57, -0.94, 0.57], [0.57, 0.57, -0.94]]}], "infrared_active_frequencies_cm-1": [144, 174, 258, 308, 329, 371, 423], "permittivity_that_each_adds": [0.02, 0.06, 0.51, 0.06, 1.16, 0.0, 0.91], "other_optical_frequencies_cm-1": [140, 203, 237, 248, 293, 307, 311, 375, 393], "highest_polar_longitudinal_frequency_cm-1": 447}, "structure": {"cell": {"a": 9.939}, "sites": [["Co", "4a", 0, 0, 0], ["Al", "4c", 0.25, 0.25, 0.25], ["Cr", "16e", 0.6282, 0.6282, 0.6282], ["S", "16e", 0.382, 0.382, 0.382], ["S", "16e", 0.8673, 0.8673, 0.8673]], "relaxed_in": "r²SCAN", "starting_structure": "a guess, made by putting other elements into another crystal's structure, and relaxing or resizing it with learned potentials"}, "ground_state": {"method": "r²SCAN", "program": "dft", "energy_above_hull_meV_per_atom": 0, "magnetic_order": "antiferromagnetic"}, "notes_on_the_results": {"notes": ["Of the 2.72 that the ions add to the mean permittivity, 1.16 comes from the vibration at 329 cm⁻¹ (kinetic energy 52% S and 47% Cr), 0.91 from that at 423 cm⁻¹ (51% Al and 48% S) and 0.51 from that at 258 cm⁻¹ (47% S, 32% Cr and 15% Co). The polar vibrations' mean frequency, weighted by what each adds and taken over inverse squares, is 331 cm⁻¹. That leaves out those under 258 cm⁻¹, which together add only 0.08.", "The lowest optical vibration's kinetic energy is 61% Cr and 39% S, and the highest one's 51% Al and 48% S.", "Where the gap without exact exchange is narrow or closed, as it is here, HSE06's electronic permittivity can be far off.", "Whether it has a gap depends on its magnetic state, since it is a metal in at least one other that was tried.", "For comparison, the crystal was relaxed again and calculated wholly in PBEsol, with a U of 3.32 eV on Co and 2.8 eV on Cr. Its volume there is 0.7% smaller. Its gap on the k-mesh is then 0.78 eV. That gives a mean electronic permittivity of 11.74 and a static one of 13.8, with the lowest vibration at 131 cm⁻¹. That relaxation, and any run in PBEsol with phonons or Berry phases, count in this record's times, but not in its values.", "The remaining notes are on the crystal's structure and ground state.", "In its magnetic order, a distortion strains the crystal by up to 0.5% and shifts atoms by up to 0.06 Å, which is averaged out in the structure that is given."]}, "run_times": {"this_property": ["r²SCAN finite-difference Γ-point phonons with their ground state (28 atoms, 49 k-points, spin-polarised): 13 min on 16 vCPUs (AMD EPYC).", "r²SCAN single point with Berry-phase polarisation, 23 runs (28 atoms, 6×6×6 k-mesh, spin-polarised): 32 s to 5.5 min each on 16 vCPUs, summing to 71 min.", "HSE06 single point (28 atoms, 25 k-points, spin-polarised): 77 s on 16 vCPUs (AMD EPYC).", "HSE06 DFPT permittivity and Born charges with their ground state (28 atoms, 25 k-points, further k-points of its own for the field's response, spin-polarised): 10 min on 32 vCPUs (AMD EPYC).", "PBEsol+U single point, 2 runs (28 atoms, 25 k-points, spin-polarised): 22 to 23 s each on 4 vCPUs (AMD EPYC).", "PBEsol+U single point, 2 runs (28 atoms, spin-polarised): 19 s (108 k-points) and 23 s (128 k-points) on 16 vCPUs (AMD EPYC).", "PBEsol+U search for the lowest filling of the orbitals (28 atoms, 4 k-points, spin-polarised, light settings): 38 s on 4 vCPUs (AMD EPYC).", "PBEsol+U relaxation (28 atoms, 32 k-points, spin-polarised, 6 steps): 22 s on 16 vCPUs (AMD EPYC).", "PBEsol+U single point with band energies, 2 runs (28 atoms, 108 k-points, spin-polarised): 22 s (bands at 8 k-points) and 40 s (bands at 36 k-points) on 16 vCPUs (AMD EPYC).", "PBEsol+U DFPT Γ-point phonons, permittivity and Born charges with their ground state (28 atoms, 49 k-points, 128-point k-mesh for the field's response in a reduced basis, spin-polarised): 32 min on 32 vCPUs (AMD EPYC).", "Together these used 46 vCPU-hours."]}}